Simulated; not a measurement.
{"formula": "GaAlTe3", "space_group": "Cc", "property": "point defect", "of": {"defect": "Te on Al's site"}, "method": {"name": "r²SCAN+rVV10 supercell at one k-point, searched from several starting structures in PBEsol, corrected for its size, and set against HSE06's band edges", "program": "VASP 6.6.1, with our DFT code for the band edges and the permittivity, and pydefect 0.10.1 for the correction", "known_error": "This sort of defect wasn't checked systematically, but donors' levels deeper than 0.1 eV were 0.4 eV from measured ones on average, and anion vacancies' 0.6 eV, and localised holes were up to 0.8 eV too deep; formation energies were 0.5 eV off for Schottky and Frenkel pairs, nearly all in halides, and a like calculation of neutral oxygen vacancies was 0.8 eV off."}, "notes": ["Charges from +3 to −3 were calculated, in a supercell of 50 atoms whose images lie 11.7 Å apart. There, at one mean-value k-point, away from Γ, VASP relaxed 30 defect structures with PBEsol, and then, with r²SCAN+rVV10, the best at each charge that the defect held. A relaxation stops, often at its first step in the second functional, once it is predicted to gain under 4 meV more in the first or 8 meV in the second, and that gain is counted. One that runs out of steps may have up to 50 meV left. The size correction (after Kumagai and Oba) uses a static permittivity of 10.7 to 13.4 by axis.", "The remaining notes are on the crystal's structure and ground state.", "Without spin–orbit coupling, a narrow gap in r²SCAN+rVV10 of a compound of Sb, Te, Hg or Tl can be too wide as well as too narrow.", "With spin–orbit coupling a gap in r²SCAN+rVV10 is usually too narrow, so it needn't be nearer the real one than the gap without."], "caution": "Some of these results are doubtful; see the notes after them.", "structure": {"cell": {"a": 7.243, "b": 12.686, "c": 7.218, "beta": 108.55}, "sites": [["Ga", "4a", 0, 0.2505, 0], ["Al", "4a", 0.0284, 0.0866, 0.5042], ["Te", "4a", 0.3623, 0.4225, 0.6183], ["Te", "4a", 0.3894, 0.2375, 0.1119], ["Te", "4a", 0.3994, 0.083, 0.6456]], "relaxed_in": "r²SCAN+rVV10", "starting_structure": "a calculated one, made by putting other elements into a structure from the Materials Project or the Crystallography Open Database and relaxing it with the learned potential PET-OMat"}, "values": {"host_band_gap_eV": 1.4, "stable_charges": [1, 0, -1, -3], "further_charges_may_be_stable": true, "transition_levels": [{"charges": "+1/0", "above_valence_band_eV": null, "below_conduction_band_eV": null}, {"charges": "0/-1", "above_valence_band_eV": 0.64, "below_conduction_band_eV": 0.76, "kind": "hole localised at the defect"}, {"charges": "-1/-3", "above_valence_band_eV": 1.36, "below_conduction_band_eV": 0.05}], "formation_energy_with_fermi_level_at_valence_band_top_eV": {"+2": 1.51, "+1": 1.09, "0": 1.41, "-1": 2.05, "-2": 3.41, "-3": 4.76}, "formation_energy_with_fermi_level_in_mid_gap_eV": 1.35, "growth_for_these_energies": {"favours_the_defect": "most", "chemical_potentials_from_elements_at_0_K_eV": {"Te": -0.05, "Al": -1.24}, "in_equilibrium_with": ["solid Al₂Te₃ from the Materials Project", "solid Ga₂Te₃ from the Materials Project", "solid Ga₂Te₅ from the Materials Project"]}, "opposite_growth": {"chemical_potentials_from_elements_at_0_K_eV": {"Te": -0.19, "Al": -1.02}, "in_equilibrium_with": ["solid Al₂Te₃ from the Materials Project", "solid Ga₂Te₃ from the Materials Project", "solid Ga₇Te₁₀ from the Materials Project"], "adds_to_formation_energy_eV": 0.35}, "unpaired_electrons": {"+1": 0, "0": 1, "-1": 0, "-3": 0}, "capture_of_a_carrier": {"charge_before": 0, "captures": "electron", "zero_phonon_line_eV": 0.76, "relaxation_energy_eV": 0.26, "mean_phonon_energy_meV": 19, "huang_rhys_factor": 13.9, "classical_barrier_to_nonradiative_capture_eV": 0.24, "emission_peak_if_radiative_eV": 0.5, "emission_width_at_300_K_eV": 0.28}}, "ground_state": {"method": "r²SCAN+rVV10", "program": "our DFT code", "energy_above_hull_meV_per_atom": 2, "magnetic_order": "none"}, "notes_on_the_results": {"notes": ["Aligned by the mean electrostatic potential, HSE06's valence-band top lies 0.23 eV below r²SCAN+rVV10's, and its conduction-band bottom 0.19 eV above r²SCAN+rVV10's, whose gap is 0.98 eV with the supercell's settings. These values leave out spin–orbit coupling, which narrows the ground state's gap by 0.15 eV. Unless it is said below, a deep level stays put while those edges move, so its depth changes by that edge's shift.", "The level (+1/0) isn't settled, since if the localised hole comes out too deep, it comes out too near the valence band. The crossing (+1/−1) doesn't depend on that, and lies 0.48 eV above the valence-band top. At the level (0/−1) the hole is localised on a pair of Te that were 3.69 Å apart. Its energy is taken from the orbital that it empties, in the distorted cell with that orbital filled, since r²SCAN would spread it out, and moves with the valence-band top from r²SCAN to HSE06. The level (−1/−3) takes more than one electron at once, but there the charge −2 lies 0.01 eV higher, so near that a negative U isn't shown.", "At a charge of +1, it has 4 Te at 2.75 to 3.10 Å, where Al had 4 Te at 2.55 to 2.66 Å, and lies 0.3 Å off the site. At a charge of −1, it has 3 Te at 2.80 to 2.97 Å, where Al had 4 Te at 2.55 to 2.66 Å (of which 1 Te is now 3.69 Å away), and lies 0.9 Å off the site. At a charge of −3, it has 1 Al at 2.75 Å and 2 Te at 2.85 to 3.00 Å, where Al had 4 Te at 2.55 to 2.66 Å (of which 2 Te are now 3.70 Å away), and lies 1.4 Å off the site, and 2 Te atoms have moved 0.6 to 0.7 Å away from the defect's site. At a charge of 0 the defect has the localised hole. It is shared by two Te, which close from 3.69 to 3.40 Å and hold 33% of its orbital each.", "These energies put the crystal 2 meV per atom above its competing phases of other formulas, which is within the functional's error, so it is taken as level with them, which narrows the chemical potentials' range or fixes them.", "At a charge of 0 the defect can capture an electron from the conduction-band bottom, which frees 0.76 eV. The atoms then move, by 5.3 amu^½ Å in mass-weighted distance, and give 0.26 eV to phonons, so the emission peaks at 0.50 eV. Of that relaxation, 0.04 eV is the correction for the cell's size, mostly for the ions' polarisation beyond it. The motion and its forces are only those within the cell. By the forces that set off that motion, the phonons' mean energy is 19 meV, and so the Huang–Rhys factor is 14. That makes the band 0.16 eV wide at half its height in the cold, and 0.28 eV at 300 K. The two states' parabolas cross 0.24 eV up, which is the classical barrier to capture without light. Any error in HSE06's gap passes into these energies. Stiff modes rule the phonons' mean energy, so the Huang–Rhys factor is a lower bound. In our tests in GaN, this method's emission peaks were 0.15 to 0.9 eV too low.", "That near the conduction-band bottom, and at so high a charge, (−1/−3) may not lie in the gap at all, given the error of the correction for the cell's size.", "These numbers aren't settled, and are only for information. With the Fermi level at the valence-band top, the formation energy came out at 2.58 eV at a charge of +3. Counted from the valence-band top, the runs put the level (+1/0) at 0.32 eV.", "The level (−1/−3) lies inside r²SCAN's own conduction band, and would leave the gap if it moved with that edge to HSE06's. The charge 0 is stable by only 0.16 eV, which is within this method's error, so it may not be stable at all. Only the nearest neighbours are listed, so longer bonds may be left out."]}, "run_times": {"this_property": ["Our DFT code, r²SCAN single point, 2 runs (10 atoms): 13 s (36 k-points) and 28 s (5×5×5 k-mesh) on 4 vCPUs.", "Our DFT code, r²SCAN single point with band energies (10 atoms, 36 k-points, bands at 79 k-points): 13 s on 16 vCPUs (AMD EPYC).", "Our DFT code, r²SCAN single point with band energies, 3 runs (10 atoms, 36 k-points): from 18 s (bands at 10 k-points) to 29 s (bands at 45 k-points) on 4 vCPUs (AMD EPYC), summing to 69 s.", "Our DFT code, HSE06 single point with band energies (10 atoms, 60 k-points, bands at 4 k-points): 3.8 min on 16 vCPUs (Intel Xeon).", "Our DFT code, r²SCAN single point with band energies (10 atoms, 4×4×4 k-mesh, bands at 4 k-points): 19 s on 4 vCPUs (Intel Xeon).", "Our DFT code, r²SCAN DFPT Γ-point phonons, permittivity and Born charges with their ground state (10 atoms, 80 k-points, 7×7×7 k-mesh for the density and further k-points of its own for the field's response): 6.0 min on 16 vCPUs (Intel Xeon).", "pydefect, finite-size charge corrections, 40 runs: 1 to 3 s each on 4 vCPUs, summing to 89 s.", "Its runs, timed or not, include those on the perfect crystal, and any on an element, but not those behind its hull of competing phases."]}}